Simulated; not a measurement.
{"material": "amorphous SiO₂/largely crystalline HfO₂ with an oxide layer of 50% Ba and 50% P", "family": "dipole layers between amorphous silica and largely crystalline hafnia", "design": {"dopant": "P", "codopant": "Ba", "share": 50}, "added_cations_1e14_per_cm2": {"Ba": 3.63, "P": 3.63}, "method": "Learned potentials made this structure. NEP89 quenched the two films, and PET-MAD relaxed them, and then, with every mass set to 25 u, melted the middle of the stack at 5000 K, held it at 3200 K for 4.5 ps, cooled it to 1400 K in 9 ps and then to 100 K, and relaxed it. r²SCAN at 500 eV (PAW, Γ point, dipole correction) then relaxed it for up to 12 steps, towards 0.12 eV/Å. Atoms tagged 0 stayed where the potentials put them, and those tagged 2 moved as one body. The undoped stacks' and crystalline oxides' values were calculated beforehand in the DFT code, with the same PAW files. A threshold shift is the vacuum step of a blank, which is the same stack with a layer of HfO₂, less this stack's. In trials with P alone, no chain of bonds joined the silica to the hafnia in 3 of 16 cells. The shift of such a cell is that of two separate faces with the oxide between them, and not of a bonded gate stack.", "check_against_measurements": "This method missed its check: for six elements, differences between mean shifts were 0.32 V off, where 0.25 was allowed and predicting no change gives 0.44. That supports a large change's direction, and not its size. The other quantities are unchecked. No measured shift was compared for Ba. No measured shift was compared for P.", "limits": "There is no silicon channel, gate metal or fixed charge, and the layer was put at the interface by hand. The potentials have no explicit long-range electrostatics. PET-MAD's energies favour large dipoles more than r²SCAN's do, so it probably exaggerates differences between layers. The slab's free faces can set its gap. The melt's height is fixed by an assumed volume for each oxide, which the added thickness mostly repeats.", "note": "This is one small glass. Its step scatters from glass to glass by 0.6 to 1.2 V, depending on the layer, so only the mean of many is a prediction. A state's shares are as the DFT code divides it among the atoms, and another division would give other shares.", "zero_of_the_shifts": "The blank only adds HfO₂ to HfO₂, which should shift nothing, yet its vacuum step lies 0.26 ± 0.05 V from that of the stack with no layer, for an unknown cause. So the zero of these shifts is unsure by about that much, and those from the blank were mostly more negative than the measured ones.", "threshold_shift_of_all_cells_V": {"mean": -0.84, "standard_error": 0.082, "cells": 128, "mean_from_the_stack_with_no_layer": -0.575}, "r2SCAN": {"vacuum_step_hafnia_less_silica_eV": 0.161, "slab_gap_eV": 3.83, "highest_filled_state_shares": {"Si": 0.0, "O": 0.94, "Hf": 0.03, "Ba": 0.03, "P": 0.01}, "lowest_empty_state_shares": {"Si": 0.26, "O": 0.71, "Hf": 0.0, "Ba": 0.02, "P": 0.0}, "threshold_shift_V": -1.554, "largest_force_left_eV_per_angstrom": 0.096, "dopants": {"Ba": {"effective_coordination_number": 4.89, "oxygen_bond_angstrom": 2.63, "share_of_its_oxygens_on_Si": 0.06, "share_of_its_oxygens_on_Hf": 0.53}, "P": {"effective_coordination_number": 3.93, "oxygen_bond_angstrom": 1.54, "share_of_its_oxygens_on_Si": 0.0, "share_of_its_oxygens_on_Hf": 0.56}}, "Si_O_Si_bridges": 48, "oxygens_on_one_Si": 0, "O_O_bonds": 0}, "structure_from_the_learned_potentials": {"cell_angstrom": [10.5, 10.5, 30.0], "elements": "Si O O O O O O O O O Si Si O Si O O O O O Si O O Si Si Si O O Si O O O O O Si Si Si Si O O O Si O Si O O Si O Si O O O O O O O Si Si O O Si O Si Si O O Si O O O O O Si Hf Hf O Hf Hf O O O Hf O Hf O O O O O O O O O O O Hf Hf O O O O O O O O O O O Hf O O O Hf O Hf Hf O Hf O O Hf O Hf Hf O O Hf O O Hf O O Hf Hf O Hf O O O Hf O Hf O O Hf O O Ba P O O P Ba O P P Ba O O O O O O Ba O O O", "tags": "0100100000001111101000011001101000111101010101101010101100100110000111101112121222122222222111221122211212211212121112121222111221112121111212211111111111111111111111", "positions_angstrom": [[1.001, 0.464, 6.221], [0.8, 9.292, 9.965], [0.733, 9.462, 5.594], [10.414, 1.648, 5.879], [2.736, 8.971, 11.836], [9.079, 9.995, 8.558], [3.467, 5.588, 7.433], [7.79, 6.24, 5.233], [2.524, 7.428, 5.608], [0.857, 7.606, 7.546], [3.625, 1.691, 6.685], [9.263, 5.832, 5.816], [9.138, 1.877, 12.295], [4.196, 9.549, 11.568], [6.305, 1.985, 12.352], [7.636, 4.073, 12.213], [7.295, 6.629, 11.616], [1.061, 4.887, 7.782], [0.595, 0.016, 12.235], [0.24, 6.236, 8.176], [2.949, 3.075, 7.171], [9.174, 3.035, 7.912], [0.988, 7.881, 5.943], [8.158, 5.304, 11.278], [2.346, 3.739, 11.217], [4.939, 6.402, 5.285], [7.831, 2.153, 5.855], [0.086, 1.447, 11.611], [0.317, 6.4, 9.76], [4.55, 7.909, 7.365], [4.91, 1.833, 10.107], [6.599, 3.22, 7.912], [0.977, 0.293, 7.827], [2.572, 4.368, 8.045], [7.734, 2.514, 11.743], [0.052, 10.425, 9.077], [0.525, 6.206, 11.353], [7.423, 9.012, 10.418], [10.41, 6.859, 5.223], [5.365, 8.489, 12.011], [3.802, 6.824, 6.4], [7.759, 2.347, 10.138], [9.294, 2.764, 6.289], [8.043, 4.817, 9.711], [5.089, 1.95, 6.017], [6.433, 7.824, 10.957], [2.686, 3.939, 9.627], [7.906, 3.385, 8.89], [1.199, 2.644, 11.647], [3.947, 0.714, 7.918], [4.273, 0.5, 12.337], [9.305, 6.053, 7.44], [10.345, 1.213, 10.031], [6.349, 5.993, 7.395], [1.789, 5.212, 11.692], [4.782, 1.933, 11.713], [7.565, 9.588, 8.889], [6.233, 4.165, 5.458], [0.591, 7.686, 12.022], [6.339, 5.727, 5.788], [6.504, 0.295, 8.663], [4.972, 0.546, 9.122], [1.152, 9.134, 11.543], [2.498, 0.951, 5.773], [7.126, 8.416, 7.87], [6.422, 2.822, 6.326], [9.533, 4.225, 5.563], [9.665, 5.478, 11.806], [5.658, 7.176, 9.689], [3.733, 3.171, 11.956], [4.446, 9.783, 9.988], [5.906, 7.376, 8.1], [10.359, 5.294, 19.325], [8.739, 2.792, 20.674], [7.34, 10.392, 17.363], [8.8, 7.076, 24.348], [5.259, 8.221, 20.554], [1.796, 8.33, 22.764], [3.554, 4.208, 21.144], [1.799, 0.356, 22.959], [3.549, 9.742, 23.248], [5.299, 8.33, 22.766], [8.849, 8.032, 20.653], [0.052, 5.926, 24.772], [3.549, 3.119, 24.719], [8.799, 5.604, 22.962], [0.049, 8.366, 24.721], [5.297, 3.08, 22.762], [7.045, 3.118, 24.718], [7.048, 8.369, 24.723], [3.55, 0.679, 24.772], [8.665, 4.119, 19.16], [1.756, 1.531, 18.976], [8.9, 1.368, 19.227], [3.549, 4.491, 23.247], [0.049, 9.741, 23.25], [3.557, 1.689, 20.77], [0.013, 9.47, 21.122], [0.05, 3.118, 24.717], [7.048, 0.679, 24.777], [1.799, 3.081, 22.763], [7.267, 9.46, 21.043], [1.772, 9.401, 19.17], [3.55, 5.928, 24.775], [1.55, 4.254, 19.069], [8.798, 8.33, 22.766], [5.301, 0.355, 22.958], [7.242, 0.161, 19.35], [5.623, 4.07, 18.9], [5.298, 5.605, 22.959], [10.427, 4.259, 21.115], [7.048, 9.741, 23.252], [5.332, 9.859, 19.371], [1.8, 7.076, 24.346], [5.118, 2.946, 20.672], [5.119, 7.279, 16.141], [3.435, 0.254, 19.136], [8.798, 0.354, 22.963], [3.603, 10.156, 17.273], [5.3, 1.826, 24.346], [4.674, 1.972, 18.518], [8.799, 1.827, 24.348], [5.298, 7.076, 24.348], [7.047, 5.93, 24.772], [6.852, 5.577, 17.159], [1.855, 2.956, 20.595], [6.914, 6.963, 20.87], [0.05, 0.679, 24.773], [1.8, 1.828, 24.346], [8.984, 9.306, 19.047], [0.332, 6.948, 20.445], [1.939, 8.155, 20.717], [7.048, 4.492, 23.247], [3.57, 7.22, 20.025], [0.05, 4.492, 23.247], [3.547, 9.498, 21.153], [8.74, 6.653, 19.153], [9.554, 6.096, 14.937], [0.143, 0.328, 19.481], [1.802, 5.606, 22.956], [7.096, 5.519, 19.42], [3.545, 8.37, 24.718], [8.798, 3.08, 22.764], [8.925, 9.179, 16.937], [10.226, 5.237, 17.193], [7.472, 7.87, 16.487], [1.643, 3.308, 16.632], [6.307, 7.014, 17.023], [10.438, 0.167, 17.307], [10.432, 7.706, 16.734], [0.041, 6.292, 16.054], [5.428, 0.128, 15.809], [1.503, 6.043, 15.69], [10.356, 0.806, 15.824], [5.14, 3.2, 17.647], [2.851, 7.658, 17.216], [9.383, 10.23, 15.225], [1.229, 0.927, 15.245], [0.131, 1.767, 20.929], [6.236, 2.714, 16.718], [5.973, 7.287, 18.546], [4.04, 3.919, 16.936], [8.081, 4.064, 15.423], [6.996, 4.262, 21.119], [6.83, 1.756, 20.571], [9.68, 2.172, 15.919]]}, "structure_after_r2SCAN": {"cell_angstrom": [10.5, 10.5, 30.0], "elements": "Si O O O O O O O O O Si Si O Si O O O O O Si O O Si Si Si O O Si O O O O O Si Si Si Si O O O Si O Si O O Si O Si O O O O O O O Si Si O O Si O Si Si O O Si O O O O O Si Hf Hf O Hf Hf O O O Hf O Hf O O O O O O O O O O O Hf Hf O O O O O O O O O O O Hf O O O Hf O Hf Hf O Hf O O Hf O Hf Hf O O Hf O O Hf O O Hf Hf O Hf O O O Hf O Hf O O Hf O O Ba P O O P Ba O P P Ba O O O O O O Ba O O O", "tags": "0100100000001111101000011001101000111101010101101010101100100110000111101112121222122222222111221122211212211212121112121222111221112121111212211111111111111111111111", "positions_angstrom": [[1.001, 0.464, 6.221], [0.802, 9.277, 9.951], [0.733, 9.462, 5.594], [10.414, 1.648, 5.879], [2.736, 8.973, 11.82], [9.079, 9.995, 8.558], [3.467, 5.588, 7.433], [7.79, 6.24, 5.233], [2.524, 7.428, 5.608], [0.857, 7.606, 7.546], [3.625, 1.691, 6.685], [9.263, 5.832, 5.816], [9.145, 1.918, 12.23], [4.197, 9.546, 11.565], [6.288, 1.994, 12.32], [7.579, 4.099, 12.163], [7.3, 6.627, 11.587], [1.061, 4.887, 7.782], [0.588, -0.019, 12.24], [0.24, 6.236, 8.176], [2.949, 3.075, 7.171], [9.174, 3.035, 7.912], [0.988, 7.881, 5.943], [8.166, 5.307, 11.25], [2.357, 3.737, 11.212], [4.939, 6.402, 5.285], [7.831, 2.153, 5.855], [0.107, 1.444, 11.662], [0.319, 6.387, 9.756], [4.55, 7.909, 7.365], [4.892, 1.849, 10.066], [6.599, 3.22, 7.912], [0.977, 0.293, 7.827], [2.572, 4.368, 8.045], [7.73, 2.529, 11.744], [0.055, 10.43, 9.094], [0.525, 6.19, 11.353], [7.43, 9.015, 10.412], [10.41, 6.859, 5.223], [5.366, 8.493, 11.998], [3.802, 6.824, 6.4], [7.729, 2.359, 10.13], [9.294, 2.764, 6.289], [8.07, 4.826, 9.68], [5.089, 1.95, 6.017], [6.44, 7.835, 10.958], [2.705, 3.953, 9.623], [7.906, 3.385, 8.89], [1.251, 2.617, 11.628], [3.947, 0.714, 7.918], [4.247, 0.527, 12.293], [9.305, 6.053, 7.44], [10.376, 1.202, 10.06], [6.349, 5.993, 7.395], [1.79, 5.2, 11.695], [4.787, 1.952, 11.665], [7.565, 9.588, 8.889], [6.233, 4.165, 5.458], [0.596, 7.667, 12.0], [6.339, 5.727, 5.788], [6.504, 0.295, 8.663], [4.973, 0.541, 9.117], [1.146, 9.117, 11.532], [2.498, 0.951, 5.773], [7.126, 8.416, 7.87], [6.422, 2.822, 6.326], [9.533, 4.225, 5.563], [9.672, 5.443, 11.793], [5.659, 7.185, 9.684], [3.759, 3.197, 11.949], [4.445, 9.788, 9.984], [5.906, 7.376, 8.1], [9.508, 6.336, 18.746], [7.875, 3.857, 20.101], [6.542, 11.384, 16.826], [7.947, 8.131, 23.786], [4.412, 9.29, 19.994], [0.943, 9.385, 22.202], [2.698, 5.268, 20.57], [0.946, 1.41, 22.396], [2.696, 10.797, 22.685], [4.445, 9.385, 22.204], [8.008, 9.074, 20.099], [-0.801, 6.981, 24.21], [2.695, 4.174, 24.157], [7.946, 6.658, 22.4], [-0.804, 9.421, 24.158], [4.444, 4.134, 22.2], [6.192, 4.173, 24.156], [6.195, 9.423, 24.161], [2.697, 1.734, 24.21], [7.797, 5.168, 18.566], [0.898, 2.587, 18.43], [8.061, 2.422, 18.656], [2.696, 5.546, 22.685], [-0.804, 10.796, 22.688], [2.689, 2.737, 20.257], [-0.833, 10.514, 20.568], [-0.804, 4.173, 24.155], [6.195, 1.734, 24.215], [0.946, 4.136, 22.2], [6.433, 10.515, 20.474], [0.926, 10.458, 18.628], [2.696, 6.983, 24.213], [0.702, 5.302, 18.496], [7.945, 9.385, 22.204], [4.448, 1.41, 22.396], [6.41, 1.214, 18.801], [4.753, 5.138, 18.333], [4.445, 6.66, 22.397], [9.55, 5.33, 20.532], [6.195, 10.796, 22.69], [4.492, 10.939, 18.815], [0.947, 8.13, 23.784], [4.244, 4.002, 20.117], [4.229, 8.413, 15.597], [2.576, 1.308, 18.613], [7.945, 1.409, 22.401], [2.737, 11.25, 16.742], [4.446, 2.881, 23.784], [3.724, 3.078, 18.019], [7.946, 2.881, 23.785], [4.445, 8.131, 23.786], [6.194, 6.984, 24.21], [5.917, 6.636, 16.58], [1.0, 4.009, 20.038], [6.063, 8.024, 20.303], [-0.804, 1.734, 24.211], [0.947, 2.883, 23.784], [8.169, 10.342, 18.498], [-0.498, 8.007, 19.823], [1.102, 9.198, 20.163], [6.194, 5.547, 22.685], [2.735, 8.287, 19.451], [-0.803, 5.546, 22.685], [2.7, 10.55, 20.588], [7.885, 7.7, 18.581], [8.732, 7.049, 14.347], [-0.703, 1.378, 18.939], [0.948, 6.661, 22.394], [6.23, 6.582, 18.855], [2.692, 9.424, 24.156], [7.945, 4.135, 22.202], [8.09, 10.139, 16.42], [9.369, 6.192, 16.603], [6.61, 8.895, 15.887], [0.862, 4.274, 16.1], [5.422, 8.087, 16.455], [9.671, 1.12, 16.73], [9.586, 8.654, 16.162], [-0.789, 7.246, 15.466], [4.628, 1.038, 15.321], [0.678, 7.008, 15.131], [9.576, 1.7, 15.239], [4.306, 4.213, 17.11], [1.899, 8.803, 16.62], [8.532, 11.163, 14.698], [0.413, 1.717, 14.56], [-0.73, 2.825, 20.375], [5.454, 3.625, 16.317], [5.141, 8.391, 17.975], [3.285, 4.897, 16.26], [7.322, 4.999, 15.123], [6.149, 5.325, 20.547], [5.971, 2.823, 19.979], [8.986, 3.105, 15.308]]}, "run_times": ["melt and quench of 2 cells with the learned potential PET-MAD, 64 runs (166 atoms): 2,567 to 7,205 s each on 4 vCPUs (AMD EPYC, Intel Xeon).", "r²SCAN relaxation, 128 runs (166 atoms): 124 to 1,775 s each on 16 vCPUs (AMD EPYC, Intel Xeon).", "HSE06 single point, 4 runs (166 atoms): 391 to 830 s each on 16 vCPUs (AMD EPYC)."]}